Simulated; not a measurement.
{"formula": "SiSe2", "space_group": "I4/mcm", "property": "self-trapping of a carrier as a small polaron", "of": {"carrier": "electron"}, "method": {"name": "r²SCAN+rVV10 supercell at one k-point, searched from several distortions in PBEsol, with the carrier's self-interaction avoided by taking its energy from an orbital of the distorted, neutral cell and its forces from a run with a twentieth of it, and corrected for the cell's size", "program": "VASP 6.6.1, with our DFT code for the permittivities, and pydefect 0.10.1 for the correction", "known_error": "In 34 cases in oxides and halides, of which only three were free holes, it agreed with measurement on whether a carrier traps itself."}, "notes": ["A starting distortion around a single atom was calculated for Si, and for no other element.", "The remaining notes are on the crystal's structure and ground state.", "The gap in r²SCAN+rVV10 is typically 20 to 30% too narrow, by our tests."], "caution": "The crystal's structure or ground state is in some doubt; see the notes after the results.", "values": {"trapping_energy_eV": 0.0}, "structure": {"cell": {"a": 7.822, "c": 5.91}, "sites": [["Si", "4b", 0, 0.5, 0.25], ["Se", "8h", 0.1573, 0.6573, 0]], "relaxed_in": "r²SCAN+rVV10", "starting_structure": "a calculated one from the Materials Project"}, "ground_state": {"method": "r²SCAN+rVV10", "program": "our DFT code", "energy_above_hull_meV_per_atom": 30, "magnetic_order": "none"}, "notes_on_the_results": {"notes": ["The supercell has 48 atoms, and its images lie 11.8 Å apart. In that cell, at one mean-value k-point, away from Γ, VASP relaxed two starting distortions with PBEsol, and then with r²SCAN+rVV10 the lowest that stayed localised and the likeliest that didn't. In r²SCAN+rVV10, at that k-point, the undistorted cell's lowest empty orbital is 57% on Se and 43% on Si, counting only what lies within spheres about the atoms, which would miss much of it if it is s-like.", "No self-trapped electron was found. Held on and around one Si (one with 4 Se neighbours), it costs 0.35 eV more than a free electron at the conduction-band bottom, and is on the verge of spreading out. So the trapping energy is given as 0. A large polaron, wider than the cell, isn't ruled out.", "The remaining notes are on the crystal's structure and ground state.", "The crystal lies 30 meV per atom above another structure of this formula, one built by analogy with a form of SiS₂, in space group P2_1/c, whose strongest bonds, judged by their lengths, form layers."]}, "run_times": {"this_property": ["Our DFT code, r²SCAN single point, 2 runs (6 atoms): 5 s (45 k-points) and 7 s (256 k-points) on 4 vCPUs (AMD EPYC).", "Our DFT code, r²SCAN single point with band energies, 3 runs (6 atoms, 45 k-points): from 5 s (bands at 25 k-points) to 10 s (bands at 60 k-points) on 4 vCPUs (AMD EPYC), summing to 22 s.", "Our DFT code, r²SCAN DFPT Γ-point phonons, permittivity and Born charges with their ground state (6 atoms, 96 k-points, further k-points of its own for the field's response): 21 s on 16 vCPUs (Intel Xeon).", "pydefect, finite-size charge corrections, 3 runs: 2 s each on 4 vCPUs (Intel Xeon), summing to 6 s."]}}